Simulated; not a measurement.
{"formula": "Mg2C3", "space_group": "C2/m", "property": "vacancy", "of": {"defect": "C vacancy", "site": ["C", "4i", 0.1957, 0, 0.2386], "charge": 0}, "method": {"name": "r²SCAN supercell, relaxed in a fixed cell", "program": "dft", "known_error": "In 25 pure metals the vacancy's energy was 0.3 eV from the measured one on average and up to 1.1 eV off, and five vacancies other than O's in compounds with a gap were 0.2 to 1.1 eV too low; no alloy or metallic compound was checked, and of magnetic compounds only two oxides, whose O vacancies were 0.3 and 0.9 eV too high."}, "notes": ["It is in a supercell of 90 atoms that repeats every 10.0 Å.", "Only the neutral defect was calculated, though in a crystal with a gap a charged one may cost less.", "An element's sites are numbered in the order in which the structure lists them.", "The remaining notes are on the crystal's structure and ground state.", "The gap in r²SCAN is typically 20 to 30% too narrow, by our tests."], "caution": "Some of these results are doubtful; see the notes after them.", "values": {"formation_energy_with_its_atom_put_in_its_element_eV": 2.42, "element_as": "graphite (space group P6_3/mmc)", "change_of_net_moment_muB": 0.0}, "structure": {"cell": {"a": 4.773, "b": 4.678, "c": 5.012, "beta": 104.31}, "sites": [["Mg", "4i", 0.3083, 0, 0.6984], ["C", "2a", 0, 0, 0], ["C", "4i", 0.1957, 0, 0.2386]], "relaxed_in": "r²SCAN", "starting_structure": "a calculated one from the Materials Cloud three-dimensional crystals database, as copied in the data set Massive Atomic Diversity"}, "ground_state": {"method": "r²SCAN", "program": "dft", "energy_above_hull_meV_per_atom": 112, "magnetic_order": "none"}, "notes_on_the_results": {"notes": ["Of the sites that DFT relaxed, the cheapest is C2. With no atom moved, it would take 3.54 eV in a run without spin, and perhaps far less with spin.", "Relaxing moves the nearest atom, C, by 0.60 Å inwards. The distances that shorten by 0.4 Å or more, to under 3.6 Å, are 1 C–Mg from 2.89 to 2.25 Å, 1 C–Mg from 3.27 to 2.45 Å, 2 C–Mg from 3.71 to 3.25 Å and 2 C–C from 4.00 to 3.39 Å. One further C atom moves by 0.7 Å.", "The crystal's gap in r²SCAN is 1.86 eV, and the vacancy leaves 2.0 electrons in it, about 0.9 eV above the valence band.", "A learned potential (PET-OMat) gave DFT its first guesses, and found no other low minimum by pushing the atoms around this vacancy. From the undistorted crystal, DFT reached the same energy. Also relaxed: C1, at the same energy (its largest move is C's 0.72 Å, its shortest new contact is C–C at 1.36 Å and its highest filled level lies about 0.9 eV above the valence band).", "The crystal lies above a mixture that has elemental C, so C's chemical potential in it may be above the element's, which would raise the energy by as much.", "The remaining notes are on the crystal's structure and ground state.", "Another structure of this formula, one from the Materials Project in space group Pnnm, lies 53 meV per atom below the crystal."]}, "run_times": {"this_property": ["The learned potential PET-OMat, relaxations of a supercell with a vacancy (89 atoms, 2 defect positions): 1.8 min on 16 vCPUs (AMD EPYC).", "r²SCAN relaxation in a fixed cell, 5 runs (9 k-points): from 19 s (89 atoms, 7 steps) to 49 s (89 atoms, 12 steps) on 16 vCPUs (AMD EPYC), summing to 2.6 min.", "r²SCAN single point, 12 runs (89 atoms): from 10 s (9 k-points) to 36 s (9 k-points, spin-polarised) on 16 vCPUs (AMD EPYC), summing to 4.6 min.", "r²SCAN single point, 2 runs (5 atoms): 3 s (162 k-points) and 5 s (288 k-points) on 4 vCPUs.", "Together these used 2.4 vCPU-hours.", "Its runs, timed or not, include those on the perfect crystal, but not any shared ones behind its element's energy."]}}